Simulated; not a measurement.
{"material": "amorphous Ge₃₇As₂₃Se₄₀", "nominal_atomic_percent": {"As": 23.0, "Ge": 37.0, "Se": 40.0}, "how_its_cells_were_made": "A learned potential (a NEP) cooled 6 melts of about 100 atoms (starting temperature 1200 K) at 0.7 K/ps, under 0.3 GPa, and another, PET-MAD, annealed them. VASP, in r²SCAN+rVV10 without spin, then relaxed each glass's atoms and volume at 0 K. The melts were cooled under a load, which was chosen to bring six trial glasses near their measured densities. So fast a quench leaves more disorder than a real glass has, and the composition may really crystallise or unmix.", "cell": "Number 2 of 6. One cell's values scatter about the glass's.", "atoms_in_the_cell": {"As": 24, "Ge": 38, "Se": 41}, "structure": {"method": "A learned potential's quench, last relaxed in r²SCAN+rVV10 by our DFT code.", "cubic_cell_side_angstrom": 14.044, "positions_angstrom": {"As": [[5.17, 4.05, 6.29], [13.57, 4.43, 1.85], [3.88, 9.18, 8.02], [6.8, 11.84, 9.35], [4.53, 7.89, 5.99], [9.57, 2.77, 11.2], [0.14, 2.03, 2.16], [7.88, 1.01, 0.69], [8.52, 0.17, 2.9], [10.89, 0.2, 8.52], [9.64, 8.47, 2.48], [6.21, 6.25, 6.76], [2.18, 10.55, 0.19], [5.67, 10.88, 7.39], [11.93, 2.21, 10.52], [11.84, 3.99, 8.81], [8.47, 9.19, 4.55], [10.32, 1.7, 3.66], [9.29, 4.66, 9.61], [8.7, 3.33, 7.61], [11.04, 2.36, 7.11], [0.48, 9.35, 11.51], [14.04, 11.07, 13.18], [11.68, 3.64, 0.33]], "Ge": [[7.73, 6.81, 4.85], [11.41, 13.11, 4.65], [6.39, 13.13, 0.46], [7.83, 9.83, 11.11], [11.82, 1.64, 1.7], [9.21, 3.84, 3.16], [4.87, 12.11, 10.82], [5.33, 8.32, 9.8], [10.28, 9.98, 12.22], [2.42, 6.61, 5.58], [4.79, 12.4, 2.21], [11.16, 10.4, 2.42], [10.41, 12.76, 2.3], [13.69, 7.27, 12.57], [7.91, 9.36, 0.9], [2.34, 1.36, 10.41], [6.98, 0.07, 8.38], [2.62, 0.44, 13.59], [13.86, 2.17, 4.56], [5.81, 6.67, 13.13], [3.93, 12.59, 7.68], [4.51, 3.44, 12.03], [9.89, 13.06, 6.64], [3.89, 3.72, 4.01], [10.45, 9.42, 5.98], [2.63, 13.95, 4.57], [0.18, 3.1, 8.33], [5.9, 2.5, 1.48], [5.82, 8.74, 2.0], [4.86, 13.79, 12.63], [0.84, 4.15, 13.84], [8.89, 1.48, 9.18], [2.54, 12.74, 1.26], [1.64, 5.03, 7.34], [12.58, 10.03, 10.16], [13.77, 8.29, 7.28], [13.45, 3.66, 11.86], [13.14, 9.73, 1.03]], "Se": [[12.22, 7.66, 0.37], [1.71, 6.26, 13.15], [5.26, 9.88, 11.75], [7.63, 8.23, 9.3], [12.17, 10.62, 4.66], [12.29, 5.72, 11.49], [0.78, 0.38, 12.18], [1.02, 13.1, 3.02], [13.6, 10.54, 8.05], [0.89, 8.43, 5.24], [6.42, 6.6, 2.85], [8.01, 7.76, 13.1], [4.26, 7.78, 0.49], [0.81, 6.85, 8.81], [10.83, 8.45, 10.35], [2.31, 12.14, 6.04], [0.96, 0.8, 8.48], [4.76, 6.33, 10.97], [8.23, 11.6, 0.02], [12.76, 4.06, 5.16], [6.13, 1.55, 11.84], [6.92, 3.4, 3.51], [2.78, 12.12, 9.75], [11.47, 11.87, 11.17], [4.88, 0.08, 3.85], [1.37, 3.82, 10.4], [6.36, 4.39, 13.53], [7.69, 13.78, 6.12], [9.76, 5.52, 4.75], [4.73, 0.78, 7.87], [9.62, 4.61, 0.94], [11.68, 13.63, 0.5], [11.52, 7.49, 6.86], [2.56, 5.67, 3.43], [2.17, 2.13, 5.41], [1.21, 9.47, 2.12], [3.82, 4.48, 8.25], [13.28, 0.1, 5.73], [4.77, 10.31, 3.43], [9.77, 10.9, 7.69], [2.96, 2.86, 0.15]]}}, "density": {"method": "The volume that VASP's r²SCAN+rVV10 gave after the learned potential's quench.", "known_error": "It was about 4% under the measured density in 32 chalcogenide glasses and films.", "g_per_cm3": 4.67}, "thermal_conductivity": {"method": "Calculated by the harmonic theory of Allen and Feldman, in r²SCAN+rVV10 without spin, by our plane-wave PAW DFT code. That relaxed the cell's atoms again at its volume, to 0.003 eV/Å, and found its force constants by perturbation theory, at 300 eV and Γ. They were interpolated to 4×4×4 wavevectors, with the long-ranged forces of the Born charges. A mode's diffusivity sums its couplings to the others by the heat flux, and we gave that sum's delta function a Gaussian's standard deviation of 0.43 meV, which is four spacings of the lower half of the modes. The modes have Bose–Einstein statistics, and the structure is frozen at every temperature. Anharmonicity, the long free paths of sound waves, any electrons' heat and a film's interfaces are left out.", "known_error": "It usually reads low, and it failed its check on changes. For about 35 chalcogenide glasses and films at room temperature, it gave a median of about 0.75 of the measured value, and 0.6 to 1.15 for eight in ten. Most bulk selenides read about 0.7, as did Ge₂Sb₂Te₅, the best-measured film, while one laboratory's films and two Te-rich glasses mostly read high. It followed the changes among bulk Ge–Ga–Se glasses, but among like tellurides it did worse than assuming none. Other temperatures are unchecked, and many such glasses soften or crystallise below 600 K.", "at_300_k_w_per_m_k": 0.186, "along_x_y_and_z_at_300_k_w_per_m_k": [0.183, 0.198, 0.176], "by_temperature_w_per_m_k": {"100 K": 0.164, "150 K": 0.176, "200 K": 0.182, "250 K": 0.184, "300 K": 0.186, "400 K": 0.187, "500 K": 0.188, "600 K": 0.189}}, "dielectric_response": {"method": "Perturbation theory in r²SCAN+rVV10 by our DFT code, on one shifted k-point, with the ions' part from the harmonic modes at Γ. One soft mode can dominate that part in a cell.", "known_error": "These weren't checked against measurements, and defect levels in a quenched cell's gap can inflate them. In 99 chalcogenide cells the electronic constant was a median 6% above that of a method in VASP, and the static one 9%. In this cell, the program warned that the k-points may be too few for this response.", "electronic_dielectric_constant": 10.7, "static_dielectric_constant": 18.4, "mean_born_charges_e": {"As": -0.18, "Ge": 1.95, "Se": -1.7}}, "run_times": ["r²SCAN+rVV10 relaxation, perturbation theory with a field and Allen–Feldman sums in our DFT code (103 atoms): 1,014 s on 16 vCPUs (AMD EPYC)."]}